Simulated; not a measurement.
{"formula": "CrPaTaO6", "space_group": "C2/c", "property": "refractive index and optical absorption", "method": {"name": "r²SCAN+U by independent particles, moved to HSE06's gap, without excitons, local fields, phonons or spin–orbit coupling", "program": "dft", "known_error": "We have no test on magnets, and in our tests on 54 other crystals with direct gaps over 1.2 eV, it missed the refractive index measured below the gap by 3% on average."}, "notes": ["In a magnet one shift for all transitions is crude, and those within an ion's own shell, which colour many such crystals, are missing. If p, d or f levels of Pa form a band edge, spin–orbit coupling mixes them, which can brighten a weak or forbidden transition, though not one that parity forbids. r²SCAN+U misplaces the f levels of Pa, so the transitions from or to them are unreliable.", "Spin–orbit coupling, which is left out, narrows the band gap by an estimated 0.07 eV, and may move the onsets by as much.", "The onsets share the error of HSE06's gap. In our tests on 44 magnetic insulators of 3d metals, HSE06 missed the measured gap, mostly an edge of absorption, by 0.7 eV on average, and was usually too wide.", "Coordinates of k are in the reciprocal axes of the conventional cell.", "The remaining notes are on the crystal's structure and ground state.", "Few compounds of Pa have been made, so a missing competing phase is likelier than usual.", "In our tests on oxides, the gap in r²SCAN with a U missed measured ones by 0.5 eV on average, and was about as often too wide as too narrow.", "r²SCAN+U can choose the wrong magnetic order, or give one to a crystal that really has none.", "With a U, an order of the d orbitals can distort a crystal far more than it really does."], "caution": "The crystal's structure or ground state is in some doubt; see the notes after the results.", "structure": {"cell": {"a": 5.93, "b": 9.08, "c": 9.199, "beta": 99.73}, "sites": [["Cr", "4a", 0, 0, 0], ["Pa", "4e", 0, 0.3265, 0.25], ["Ta", "4e", 0, 0.6728, 0.25], ["O", "8f", 0.0989, 0.4899, 0.6368], ["O", "8f", 0.1348, 0.1732, 0.6336], ["O", "8f", 0.1801, 0.1642, 0.1326]], "relaxed_in": "r²SCAN+U (U = 1 eV on Cr)", "starting_structure": "a calculated one from the Alexandria database"}, "values": {"refractive_index_at_long_wavelengths": 2.1, "electronic_permittivity": 4.41, "refractive_index_at_589_nm": 2.16, "refractive_index_at_589_nm_by_polarisation": {"nearly perpendicular to the ab plane": 2.03, "at 4° from a": 2.2, "along b": 2.26}, "birefringence_at_long_wavelengths": 0.214, "birefringence_at_589_nm": 0.229, "abbe_number": 23, "onset_of_direct_absorption_at_1_per_μm_eV": 3.4, "onset_above_band_gap_eV": 0.19, "onset_of_direct_absorption_at_10_per_μm_eV": 3.93, "direct_absorption_at_589_nm_per_μm": 0, "efficiency_of_an_ideal_solar_cell_0.5_μm_thick_by_direct_absorption_percent": 1.7}, "ground_state": {"method": "r²SCAN+U", "program": "dft", "energy_above_hull_meV_per_atom": 174, "magnetic_order": "ferromagnetic", "kind_of_order_is_decided_in_this_method": false}, "notes_on_the_results": {"notes": ["Every transition is moved up by 1.42 eV, which makes the least direct gap 3.31 eV, as in HSE06. The band gap in HSE06 is 3.20 eV, and without phonons nothing is absorbed between the two.", "The transition across r²SCAN+U's least direct gap, at the zone-boundary point k = (0.5, 0.5, 0), is forbidden or nearly so: its Kane energy 2|p|²/m is under 0.01 eV. The first transition at that point whose mean Kane energy is 1 eV or more lies 2.62 eV higher.", "The polarisations' onsets lie close together: their spread, from where one reaches 1 per μm to where all do, is 0.06 eV.", "Up to 10 eV, the mean ε₂, smoothed by 0.1 eV, has peaks of 1.3 at 4.4 eV and 5.2 at 7.2 eV.", "The remaining notes are on the crystal's structure and ground state.", "The crystal's relaxation began in space group P-31c with 18 atoms in the primitive cell, and didn't keep that symmetry.", "The lowest calculated mixture of competing phases rests on the fitted energy of Cr, with which that metal's compounds are usually off by 0.1 eV for each of its atoms, and seldom by over 0.3. Alloys and other metal-rich compounds of Cr are left out in r²SCAN+U, and one of them might lower the mixture.", "The magnetic order is undecided, since the lowest states are too close to rank with confidence.", "The gap depends on the order: in r²SCAN+U and on the same k-points, another state, with opposed spins and no net moment, has a gap that is 0.07 eV wider."]}, "run_times": {"this_property": ["HSE06 single point with band energies (18 atoms, 30 k-points, bands at 7 k-points, spin-polarised): 3.9 min on 16 vCPUs (Intel Xeon).", "r²SCAN+U single point with independent-particle optics, 2 runs (18 atoms, 192 k-points, spin-polarised): 62 s (1 k-point for the optics, 70 empty bands) and 9.4 min (98 empty bands, k·p interpolation between the k-points) on 16 vCPUs.", "Together these used 3.8 vCPU-hours."]}}